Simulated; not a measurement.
{"formula": "Rb3LiCu2Br8", "space_group": "P-3m1", "property": "magnetic ground state among collinear orders", "method": {"name": "r²SCAN+rVV10", "program": "dft", "known_error": "On oxides and halides that come out as metals without a U in our tests, it told rightly whether a magnet has a net moment or is an antiferromagnet in 25 of 44, and gave moments to 32 of 38 that have no magnetic order. Its competing phases and elements may have used any of our builds. Put on one zero, their energies agreed within 0.13 meV per atom in nine of ten, but about one magnetic run in fifty ended in another state."}, "notes": ["The moments are spins alone, and a site's is that within a sphere whose radius is about 0.4 of its atom's shortest bond.", "A label such as Br1 counts that element's sites, in the structure's order.", "Without a U, r²SCAN+rVV10 can turn an insulating oxide or halide with moments into a metal.", "r²SCAN+rVV10 can give a metal moments that are too large, or that the real one lacks, and can choose the wrong order."], "caution": "Some of these results are doubtful; see the notes after them.", "values": {"magnetic_order": "ferromagnetic", "kind_of_order_is_decided_in_this_method": false, "net_moment_μB_per_formula_unit": 2.0, "magnetisation_T": 0.054, "site_moments_μB": {"Cu": 0.47, "Br1": 0.07, "Br2": 0.1}, "spin_polarisation_at_fermi_level_percent": -100, "whole_band_gap_of_the_insulating_spin_eV": 4.39, "list_of_orders": [{"order": "spins opposed in none of the Cu–Cu pairs at 5.70 Å and all at 7.02 Å", "energy_meV_per_magnetic_atom": -0.4}, {"order": "spins opposed in all of the Cu–Cu pairs at 5.70 Å and all at 7.02 Å", "energy_meV_per_magnetic_atom": -0.2}, {"order": "parallel spins", "energy_meV_per_magnetic_atom": 0}, {"order": "spins opposed in all of the Cu–Cu pairs at 5.70 Å and none at 7.02 Å", "energy_meV_per_magnetic_atom": 0.2}]}, "structure": {"cell": {"a": 7.231, "c": 9.533}, "sites": [["Rb", "1a", 0, 0, 0], ["Rb", "2d", "1/3", "2/3", 0.3829], ["Li", "1b", 0, 0, 0.5], ["Cu", "2d", "1/3", "2/3", 0.7961], ["Br", "2d", "1/3", "2/3", 0.0386], ["Br", "6i", 0.1628, 0.8372, 0.6832]], "relaxed_in": "r²SCAN+rVV10", "starting_structure": "a calculated one from the Alexandria database"}, "ground_state": {"method": "r²SCAN+rVV10", "program": "dft", "energy_above_hull_meV_per_atom": 65}, "notes_on_the_results": {"notes": ["By their coarse meshes of k-points, the list's energies can be several meV off.", "The polarisation is averaged over about 0.1 eV, and is negative since it favours the minority spin.", "The magnetic order is undecided, since the lowest states are too close to rank with confidence. One of them has opposed spins and no net moment, and the values are for another.", "This is the lowest state found from 12 collinear starts. The list's distances and energies, per Cu, are from rougher runs with fewer k-points, on the structure relaxed from parallel spins. The differences below zero are too small for those runs to tell, and the lowest had no final run. The list leaves out further states, from +18.5 up.", "The ground state's Fermi level lies about 0.2 eV below a gap of about 3.8 eV, with 2 holes between them for every 14 atoms. It is a half-metal, with its gap in the majority spin."]}}